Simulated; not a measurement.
{"formula": "Sr2IrIn8", "space_group": "P4/mmm", "property": "electric field gradients and quadrupole couplings", "method": {"name": "r²SCAN", "program": "dft", "known_error": "These runs use's own PAW data, which differ from the ground state's."}, "notes": ["The gradients are for atoms at rest. Vzz is the tensor's principal value of largest size. A coupling is the size of eQVzz/h, for the isotope's tabulated quadrupole moment Q (Stone, IAEA, INDC(NDS)-0833, 2021). A site's number counts its element's sites in the structure's order.", "Spin–orbit coupling is left out, which can move the gradients at and beside Ir and In. In our tests it moved some heavy elements' by next to nothing, and Bi's in Bi₂Se₃ by over half."], "caution": "Some of these results are doubtful; see the notes after them.", "structure": {"cell": {"a": 4.753, "c": 12.507}, "sites": [["Sr", "2g", 0, 0, 0.3043], ["Ir", "1a", 0, 0, 0], ["In", "2e", 0, 0.5, 0.5], ["In", "2h", 0.5, 0.5, 0.3006], ["In", "4i", 0, 0.5, 0.1173]], "relaxed_in": "r²SCAN", "starting_structure": "a calculated one from the Alexandria database"}, "values": {"sites": {"Sr": {"Vzz_1e21_V_per_m2": 0.62, "asymmetry": 0.0, "isotope": "87Sr", "quadrupole_coupling_size_MHz": 4.54, "highest_NQR_line_MHz": 0.757}, "Ir": {"Vzz_1e21_V_per_m2": -0.59, "asymmetry": 0.0, "Vzz_axis": "along c", "isotope": "191Ir", "quadrupole_coupling_size_MHz": 11.6, "highest_NQR_line_MHz": 5.8}, "In1": {"Vzz_1e21_V_per_m2": 6.21, "asymmetry": 0.53, "isotope": "115In", "quadrupole_coupling_size_MHz": 116, "highest_NQR_line_MHz": 18.9}, "In2": {"Vzz_1e21_V_per_m2": 5.44, "asymmetry": 0.0, "isotope": "115In", "quadrupole_coupling_size_MHz": 102, "highest_NQR_line_MHz": 16.9}, "In3": {"Vzz_1e21_V_per_m2": 20.9, "asymmetry": 0.5, "isotope": "115In", "quadrupole_coupling_size_MHz": 390, "highest_NQR_line_MHz": 63.8}}}, "ground_state": {"method": "r²SCAN", "program": "dft", "energy_above_hull_meV_per_atom": 57, "magnetic_order": "none"}, "notes_on_the_results": {"notes": ["At Ir, a coarser mesh of k-points changes the gradient by 7%.", "By Löwdin's projections in the DFT code, Ir's d orbitals hold 8.21 electrons, and dxy + dx²−y² − (dxz + dyz)/2 − dz² is −0.04, with z along the axis of Vzz. These counts move charge from anions to cations, so they compare only between sites with like neighbours, and to about 0.03 electron. A positive imbalance makes Vzz more positive, but uneven p orbitals, which aren't counted, often outweigh it.", "The gradient at Ir is less sure than the known error says.", "At Sr, In1, In2 and In3, a coarser mesh of k-points may change the gradient by up to a quarter, or by 0.04 × 10²¹ V/m² where it is small."]}, "run_times": {"this_property": ["r²SCAN single point with electric field gradients (11 atoms, 726 k-points): 73 s on 4 vCPUs (Intel Xeon).", "r²SCAN single point with electric field gradients on a coarser k-mesh as a check (11 atoms, 324 k-points): 26 s on 4 vCPUs (Intel Xeon).", "r²SCAN single point (11 atoms, 324 k-points): 27 s on 4 vCPUs (AMD EPYC).", "Together these used 8.4 vCPU-minutes."]}}